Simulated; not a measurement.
{"material": "amorphous Si₆₀Al₄₀ oxynitride with 31% N", "nominal_atomic_percent": {"Al": 15.63, "N": 18.88, "O": 42.03, "Si": 23.45}, "how_its_cells_were_made": "The learned potential PET-MAD-S 1.6 cooled 6 melts of about 99 atoms (starting temperature 3900 to 4300 K) at 86 to 95 K/ps, with its pressure corrected to DFT's, to 45% of their starting temperature, and then to 300 K in a few ps. VASP, in r²SCAN+rVV10 without spin, then relaxed each glass's atoms and volume at 0 K. Springs kept the hot anions from pairing. So fast a quench leaves more disorder than a real glass has, and the composition may really crystallise or unmix.", "cell": "Number 2 of 6. One cell's values scatter about the glass's.", "atoms_in_the_cell": {"Al": 16, "N": 18, "O": 41, "Si": 22}, "structure": {"method": "A learned potential's quench, last relaxed in r²SCAN+rVV10 by our DFT code.", "cubic_cell_side_angstrom": 10.299, "positions_angstrom": {"Al": [[0.23, 3.23, 0.29], [3.76, 7.06, 6.35], [7.73, 4.38, 1.23], [1.96, 6.56, 8.45], [1.51, 1.45, 8.25], [1.33, 7.54, 2.13], [3.81, 7.63, 3.59], [2.92, 4.11, 6.75], [6.95, 6.44, 3.41], [9.14, 1.34, 8.28], [7.05, 1.99, 6.85], [0.67, 0.34, 1.86], [8.61, 4.23, 8.35], [1.87, 2.04, 3.61], [6.59, 2.02, 9.84], [9.68, 3.09, 3.3]], "N": [[2.82, 2.59, 7.76], [0.07, 6.4, 8.63], [1.54, 9.92, 5.83], [6.4, 6.26, 9.21], [3.52, 6.07, 4.6], [0.24, 2.34, 4.85], [7.91, 7.95, 7.15], [4.14, 5.03, 0.19], [9.06, 4.48, 10.24], [8.01, 3.47, 2.79], [6.23, 3.71, 0.35], [3.29, 1.13, 4.54], [7.77, 2.56, 8.47], [2.81, 7.5, 9.78], [2.09, 10.05, 8.71], [4.04, 3.66, 5.38], [6.35, 5.02, 4.38], [0.93, 6.5, 3.68]], "O": [[4.48, 2.17, 1.4], [5.82, 2.28, 4.04], [8.47, 7.03, 3.92], [7.77, 0.38, 7.27], [5.17, 3.88, 8.12], [1.93, 3.87, 3.34], [5.67, 7.77, 3.46], [1.44, 9.12, 1.09], [9.48, 10.17, 1.12], [9.15, 9.88, 5.31], [7.48, 9.52, 2.65], [3.81, 9.95, 0.51], [7.75, 2.84, 5.52], [3.15, 5.63, 7.52], [6.6, 9.6, 5.12], [7.15, 6.1, 1.6], [7.15, 0.72, 0.46], [0.2, 1.89, 9.43], [9.98, 3.76, 7.33], [5.26, 1.73, 6.59], [1.27, 4.62, 10.26], [3.05, 6.85, 2.06], [0.2, 2.41, 1.87], [2.53, 8.87, 3.38], [5.1, 1.46, 9.12], [1.5, 4.61, 5.72], [2.28, 7.79, 7.15], [4.51, 4.43, 2.71], [7.61, 8.41, 0.28], [2.37, 1.14, 2.04], [9.57, 4.68, 4.64], [10.24, 8.85, 7.73], [0.11, 1.12, 7.09], [7.78, 5.35, 7.29], [4.95, 10.2, 2.82], [5.44, 6.85, 6.73], [3.92, 8.63, 5.29], [0.11, 6.76, 1.12], [0.64, 0.41, 3.62], [5.14, 7.53, 0.85], [10.06, 6.82, 6.05]], "Si": [[5.49, 4.8, 9.44], [7.95, 9.8, 1.11], [9.78, 6.38, 4.53], [4.68, 4.8, 4.32], [7.86, 9.42, 6.19], [1.48, 9.21, 7.36], [4.72, 3.77, 1.28], [2.54, 9.18, 10.11], [4.54, 2.1, 5.06], [2.82, 9.76, 4.75], [6.17, 9.38, 3.55], [0.18, 0.57, 5.3], [0.05, 3.76, 5.8], [4.45, 2.35, 8.0], [0.02, 5.73, 10.21], [6.82, 6.64, 7.5], [6.63, 7.14, 0.37], [3.76, 6.67, 0.59], [9.56, 7.39, 7.48], [7.03, 3.44, 4.17], [3.93, 0.67, 1.74], [1.98, 5.27, 4.17]]}}, "density": {"method": "The volume that VASP's r²SCAN+rVV10 gave after the learned potential's quench.", "known_error": "It was 4% from the measured density (root mean square) in 45 oxide glasses and dense films.", "g_per_cm3": 2.98}, "thermal_conductivity": {"method": "Calculated by the harmonic theory of Allen and Feldman, in r²SCAN+rVV10 without spin, by our plane-wave PAW DFT code. That relaxed the cell's atoms again at its volume, to 0.003 eV/Å, and found its force constants by perturbation theory, at 500 eV and Γ. They were interpolated to 4×4×4 wavevectors, with the long-ranged forces of the Born charges. A mode's diffusivity sums its couplings to the others by the heat flux, and we gave that sum's delta function a Gaussian's standard deviation of 1.7 meV, which is four spacings of the lower half of the modes. The modes have Bose–Einstein statistics, and the structure is frozen at every temperature. Anharmonicity, the long free paths of sound waves, any electrons' heat and a film's interfaces are left out.", "known_error": "It usually reads low, and it failed its check on films. For about 55 bulk oxide glasses at room temperature, it gave a median 0.8 of the measured value, and 0.65 to 1.1 for eight in ten. About a quarter of those were measured as diffusivities, which we multiplied by our own heat capacities. For 19 oxide and nitride films the median was 0.8 too, but that range was 0.5 to 1.6, and it predicted the changes between one laboratory's films no better than assuming none. In–Zn and In–Ga–Zn oxides read 0.45 to 0.75, and no oxide of Hf or Zr could be checked. Other temperatures are nearly unchecked, and the cold values can be much lower still, as Si₃N₄'s was at 100 K.", "at_300_k_w_per_m_k": 1.28, "along_x_y_and_z_at_300_k_w_per_m_k": [1.28, 1.3, 1.26], "by_temperature_w_per_m_k": {"100 K": 0.496, "150 K": 0.784, "200 K": 1.0, "250 K": 1.16, "300 K": 1.28, "400 K": 1.44, "500 K": 1.54, "600 K": 1.6}}, "dielectric_response": {"method": "Perturbation theory in r²SCAN+rVV10 by our DFT code, on a shifted 2×2×2 mesh, with the ions' part from the harmonic modes at Γ. One soft mode can dominate that part in a cell.", "known_error": "These weren't themselves checked against measurements. In 356 oxide cells both constants were a median 2% above those of a method in VASP, whose static constant erred by about 25% against measured oxides. That one was 1.6 to 1.8 times too high for five of nine films with much La or Zr, and only 0.4 to 0.6 of the four highest measured constants, those of Nb₂O₅, SrTa₂O₆, LaLuO₃ and a bismuth borate.", "electronic_dielectric_constant": 3.05, "static_dielectric_constant": 7.53, "mean_born_charges_e": {"Al": 2.79, "N": -2.17, "O": -1.88, "Si": 3.25}}, "run_times": ["r²SCAN+rVV10 relaxation, perturbation theory with a field and Allen–Feldman sums in our DFT code (97 atoms): 434 s on 16 vCPUs (AMD EPYC)."]}